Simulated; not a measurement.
{"formula": "RbPt2S3", "space_group": "R-3m", "property": "orbital make-up of the electronic states", "method": {"name": "r²SCAN, with Löwdin's projections of the states", "program": "our DFT code", "known_error": "In our tests on 61 crystals, our DFT code and VASP agreed within 0.05 eV on a centre and 1 point on a share nine times in ten, but another choice of orbitals often changes a share by 10 to 60% of itself, and typically moves a centre by 0.1 eV, or by 0.3 for an early metal's d and 0.7 for a metal's p."}, "notes": ["Our DFT code projects the states on free atoms' orbitals, made orthogonal by Löwdin's method, and our own script averages over energy, so counts and shares are approximate.", "A shell's centre is the mean energy of the middle 80% of its filled states, over all its element's atoms, and its marks are the means around their 10% and 90% points. Its count includes its share of the bonds, so a formally empty shell has one too.", "Energies are from the valence-band top, and states are counted down to −12 eV, or −17 for Rb 4p and S 3p. A shell may have gaps between its marks, so its centre is a mean and needn't be a level. Weight in a distant band can pull a mark far out, and the centre too.", "The shares of the highest filled and the lowest empty state are means over any states that are degenerate with them. Those within 0.3 eV can differ, since a flatter band nearby can outweigh that state.", "The rest of the states lies in shells that aren't named, such as most elements' outer s, or in no orbital, as between the atoms. Most metals' empty p shells aren't projected on, so their neighbours' counts and shares take in part of that weight.", "These states are calculated without spin–orbit coupling, which would split Pt 5d and Rb 4p.", "The remaining notes are on the crystal's structure and ground state.", "The gap in r²SCAN is typically 20 to 30% too narrow, by our tests.", "With spin–orbit coupling a gap in r²SCAN is usually too narrow, so it needn't be nearer the real one than the gap without."], "values": {"filled_shells": {"Rb 4p": {"electrons_per_atom": 6.0, "centre_eV": -11.01, "lower_mark_eV": -11.1, "upper_mark_eV": -10.9}, "Pt 5d": {"electrons_per_atom": 8.6, "centre_eV": -2.66, "lower_mark_eV": -5.6, "upper_mark_eV": -0.5}, "S 3p": {"electrons_per_atom": 4.5, "centre_eV": -3.31, "lower_mark_eV": -5.9, "upper_mark_eV": -0.5}}, "shares_within_0.3_eV_of_the_valence_band_top_percent": {"Pt 5d": 51, "S 3p": 44, "the rest": 6}, "shares_within_0.3_eV_of_the_conduction_band_bottom_percent": {"S 3p": 54, "Pt 5d": 36, "the rest": 10}, "shares_of_the_highest_filled_state_percent": {"S 3p": 54, "Pt 5d": 44, "the rest": 2}, "shares_of_the_lowest_empty_state_percent": {"S 3p": 51, "Pt 5d": 37, "the rest": 12}}, "structure": {"cell": {"a": 7.096, "c": 20.192}, "sites": [["Rb", "6c", 0, 0, 0.194], ["Pt", "3a", 0, 0, 0], ["Pt", "9e", 0.5, 0, 0], ["S", "18h", 0.1628, 0.8372, 0.6086]], "relaxed_in": "r²SCAN", "starting_structure": "a calculated one from the Materials Cloud three-dimensional crystals database, as copied in the data set Massive Atomic Diversity"}, "ground_state": {"method": "r²SCAN", "program": "our DFT code", "energy_above_hull_meV_per_atom": 0, "magnetic_order": "none"}, "notes_on_the_results": {"notes": ["The highest energy at which Rb 4p holds most of the states is −10.90 eV, and the next band begins 4.00 eV above that."]}, "run_times": {"this_property": ["Our DFT code, r²SCAN single point with density of states (12 atoms, 5×5×5 k-mesh, 10×10×10 k-mesh for the density of states): 12 s on 16 vCPUs (AMD EPYC)."]}}